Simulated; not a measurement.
{"formula": "Na2MgMnF6", "space_group": "P2_1/c", "property": "orbital make-up of the electronic states", "method": {"name": "r²SCAN+U (U = 1.7 eV on Mn), with Löwdin's projections of the states", "program": "our DFT code", "known_error": "In our tests on eleven compounds of Cr to Ni, VASP's U, which acts on other orbitals than our DFT code's, gave the d states 1 to 9 points more of the valence edge, in one made the lowest empty state another band's, and moved the d states' centre up by up to 0.4 eV and the anion's p down by up to 0.6 in the five where those were compared, while another choice of orbitals often changes a share by 10 to 60% of itself."}, "notes": ["Our DFT code projects the states on free atoms' orbitals, made orthogonal by Löwdin's method, and our own script averages over energy, so counts and shares are approximate.", "A shell's centre is the mean energy of the middle 80% of its filled states, over all its element's atoms, and its marks are the means around their 10% and 90% points. Its count includes its share of the bonds, so a formally empty shell has one too.", "What a shell has below the lowest energy that is counted, as in the 2s bands of N, O and F, is left out, so its count can be short.", "Energies are from the valence-band top, and states are counted down to −12 eV. A shell may have gaps between its marks, so its centre is a mean and needn't be a level. Weight in a distant band can pull a mark far out, and the centre too.", "The U lowers the filled states of the shell that it acts on and raises the empty ones, so these figures depend on its size.", "The shares of the highest filled and the lowest empty state are means over any states that are degenerate with them. Those within 0.3 eV can differ, since a flatter band nearby can outweigh that state.", "The remaining notes are on the crystal's structure and ground state.", "In our tests on five chlorides and bromides, the gap in r²SCAN with a U was up to 1.5 eV too narrow. We have tested no fluoride, whose gap may be several eV too narrow.", "r²SCAN+U can choose the wrong magnetic order, or give one to a crystal that really has none."], "caution": "Some of these results are doubtful; see the notes after them.", "structure": {"cell": {"a": 5.408, "b": 5.627, "c": 9.477, "beta": 124.69}, "sites": [["Na", "4e", 0.2333, 0.0584, 0.7505], ["Mg", "2a", 0, 0, 0], ["Mn", "2d", 0.5, 0, 0.5], ["F", "4e", 0.1251, 0.2075, 0.439], ["F", "4e", 0.2397, 0.6915, 0.4437], ["F", "4e", 0.3524, 0.0444, 0.2411]], "relaxed_in": "r²SCAN+U (U = 1.7 eV on Mn)", "starting_structure": "a calculated one from the Alexandria database"}, "values": {"filled_shells": {"Mn 3d": {"electrons_per_atom": 5.1, "centre_eV": -1.65, "lower_mark_eV": -5.0, "upper_mark_eV": -0.1}, "F 2p": {"electrons_per_atom": 5.8, "centre_eV": -4.14, "lower_mark_eV": -5.4, "upper_mark_eV": -3.2}}, "shares_within_0.3_eV_of_the_valence_band_top_percent": {"Mn 3d": 71, "F 2p": 27, "the rest": 2}, "shares_within_0.3_eV_of_the_conduction_band_bottom_percent": {"F 2p": 2, "the rest": 98}, "shares_of_the_highest_filled_state_percent": {"Mn 3d": 70, "F 2p": 28, "the rest": 2}, "shares_of_the_lowest_empty_state_percent": {"F 2p": 1, "the rest": 99}, "other_spins_edge_below_the_valence_band_top_eV": 3.1, "other_spins_edge_above_the_conduction_band_bottom_eV": 0.46, "top_and_bottom_have_opposite_spins": false}, "ground_state": {"method": "r²SCAN+U", "program": "our DFT code", "energy_above_hull_meV_per_atom": 4, "magnetic_order": "ferromagnetic", "kind_of_order_is_decided_in_this_method": false}, "notes_on_the_results": {"notes": ["The rest of the states lies in shells that aren't named, such as most elements' outer s, or in no orbital, as between the atoms. At the conduction-band bottom it is so large that the named shells are a poor description. Most metals' empty p shells aren't projected on, so their neighbours' counts and shares take in part of that weight.", "The remaining notes are on the crystal's structure and ground state.", "The magnetic order is undecided, since the lowest states are too close to rank with confidence.", "The gap depends on the order: in r²SCAN+U and on the same k-points, another state, with opposed spins and no net moment, has a gap that is 0.24 eV wider."]}, "run_times": {"this_property": ["Our DFT code, r²SCAN+U single point with density of states (20 atoms, 100 k-points, 700-point k-mesh for the density of states, spin-polarised): 37 s on 16 vCPUs (AMD EPYC)."]}}